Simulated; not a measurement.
{"series": "The hop of an interstitial Zn in crystals with a gap, at the charge +2", "what_changes": "the host", "about": "These values are gathered from the members' own records, and the series may have further members that aren't given here. A pair of members is compared in the methods that have both. The methods disagree on it if two put it in opposite orders, each by more than any stated margin, and it's otherwise too close to tell if one is within that margin. Signs are counted likewise. A percentage is null where the mean size is within the margin. Agreement between methods doesn't show that they're right.", "quantities": [{"quantity": "the migration volume, in Å³", "methods_and_checks": ["Plane-wave PAW DFT, from supercells' stresses, with each method on its own lattice. This kind missed its check against measurements. The main methods missed five measured migration volumes, all small, by 93% of their mean size on average. Only one was in a host with a gap, germanium, where r²SCAN has the right sign but over twice the size. No saddle's anisotropy was checked. A migration volume can depend on the supercell's size, mostly in oxides and Ge. In r²SCAN a larger supercell changed 13 of 77 migration volumes by over 10% and 0.5 Å³, with a median of 19% among those. Ten of them were among the 32 in oxides, and two among the five in Ge."], "members": [{"member": "3C-SiC"}, {"member": "4H-SiC"}, {"member": "In0.5Ga0.5As ordered in (001) planes", "HSE06": -4.2, "PBEsol": -4.2}, {"member": "SiGe ordered as zinc blende"}, {"member": "anatase TiO2"}, {"member": "bixbyite In2O3"}, {"member": "bixbyite Sc2O3"}, {"member": "bixbyite Y2O3"}, {"member": "diamond"}, {"member": "fluorite-type CaF2", "r²SCAN": 11.9, "HSE06": 11.9, "PBEsol": 12.0}, {"member": "germanium"}, {"member": "monoclinic ZrO2"}, {"member": "orthorhombic Si2N2O"}, {"member": "polar Hf0.5Zr0.5O2 with its cations ordered"}, {"member": "quartz-type GeO2"}, {"member": "rhombohedral LaAlO3"}, {"member": "rock-salt MgO"}, {"member": "rutile GeO2"}, {"member": "silicon", "r²SCAN": 3.8, "HSE06": 3.6}, {"member": "wurtzite AlN", "HSE06": 3.0, "PBEsol": 3.0}, {"member": "wurtzite BeO", "note": "The atom that moves most is Be. In its lowest form the added Zn has taken a site of Be, and the lattice nearby has made room for the Be that it ousted."}, {"member": "wurtzite GaN", "HSE06": 4.3}, {"member": "zinc-blende AlAs"}, {"member": "zinc-blende BAs", "PBEsol": 2.5}, {"member": "zinc-blende BN", "note": "In its lowest form the added Zn has taken a site of B, and the atom between the sites is the B that it ousted.", "PBEsol": 1.6}, {"member": "zinc-blende CdTe", "r²SCAN": 9.7, "HSE06": 10.8, "PBEsol": 10.6}, {"member": "zinc-blende GaAs", "PBEsol": 0.5}, {"member": "zinc-blende GaP", "HSE06": 0.0}, {"member": "α-Al2O3"}, {"member": "α-quartz"}, {"member": "β-Ga2O3"}, {"member": "θ-Al2O3"}]}]}